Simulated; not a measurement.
{"formula": "CsPbBr3", "space_group": "Pnma", "property": "relaxed structure and ground state", "method": {"name": "vdW-DF2", "program": "VASP 6.6.1", "in_general": "The crystal is relaxed with density functional theory in VASP, a plane-wave PAW code, using vdW-DF2, a nonlocal van der Waals functional, with spin. DFT starts from a learned potential's guess (PET-MAD or PET-OMat) where that lies near the starting structure, and from the starting structure too where the guess goes far. A few collinear magnetic orders are tried wherever a moment survives, and the relaxation keeps the starting symmetry unless such an order lowers it. All this is at 0 K, for perfectly ordered crystals, without zero-point energy, spin–orbit coupling or a Hubbard U. VASP gives the energies, forces and stresses, and our own optimiser moves the atoms and the cell, with the stress corrected for the finite cutoff.", "caveats": ["Spin–orbit coupling, which is left out, may narrow this gap. In our tests on 186 insulators with lead, pooled over methods from PBE and r²SCAN to hybrids and G₀W₀, it took 0.3 eV off the gap in the median, and up to 1.4."]}, "structure": {"cell": {"a": 8.742, "b": 12.06, "c": 8.193}, "sites": [["Cs", "4c", 0.0751, 0.25, 0.4745], ["Pb", "4a", 0, 0, 0], ["Br", "4c", 0.4881, 0.25, 0.5844], ["Br", "8d", 0.1958, 0.5423, 0.6885]], "relaxed_in": "vdW-DF2", "starting_structure": "a measured one from the Crystallography Open Database", "before_relaxation": {"space_group": "Pnma", "cell": {"a": 8.244, "b": 11.735, "c": 8.198}, "sites": [["Cs", "4c", 0.031, 0.25, 0.493], ["Pb", "4a", 0, 0, 0], ["Br", "4c", 0.4963, 0.25, 0.5455], ["Br", "8d", 0.2065, 0.5239, 0.7061]]}}, "values": {"volume_Å3_per_atom": 43.19, "density_g_per_cm3": 4.46, "formation_energy_eV_per_atom": -1.422, "band_gap_eV": 2.28, "least_direct_gap_eV": 2.28, "magnetic_order": "none"}, "measured": ["Measured at an unlisted temperature: a = 8.244 Å, b = 11.735 Å and c = 8.198 Å (Stoumpos et al., Crystal Growth & Design, 2013; COD 4510745). The relaxed volume is 8.9% larger. In the measured cell, the relaxed fractional coordinates put every atom within 0.40 Å of its measured place."], "notes_on_the_results": {"notes": ["Relaxed CsPbBr₃: space group Pnma, 20 atoms in the primitive cell, 43.19 Å³ per atom, 4.46 g/cm³", "Neighbours: Cs has 8 Br at 3.69 to 4.08 Å [1 more Br at 4.64 Å]. Pb has 6 Br (2 at 3.10, 2 at 3.11 and 2 at 3.12 Å) [PbBr₆ octahedron]. Br1 has 2 Pb at 3.10 Å (154° apart) and 2 Cs at 3.69 and 3.72 Å. Br2 has 2 Pb at 3.11 and 3.12 Å (148° apart) and 3 Cs (1 at 3.70, 1 at 3.97 and 1 at 4.08 Å).", "DFT ends in this structure both from the starting structure and from a learned potential's guess.", "Formation energy: −1.422 eV per atom, from bcc Cs (space group Im-3m), fcc Pb (space group Fm-3m) and solid Br₂ (space group Cmce).", "Magnetism: no moments survive from a start with parallel spins.", "Band gap (vdW-DF2): 2.28 eV, direct, at Γ. Spin–orbit coupling, which is left out, may narrow this gap. In our tests on 186 insulators with lead, pooled over methods from PBE and r²SCAN to hybrids and G₀W₀, it took 0.3 eV off the gap in the median, and up to 1.4."]}, "run_times": {"this_calculation": ["VASP, vdW-DF2 single point, 2 runs (20 atoms, 8 k-points, spin-polarised, light settings): 93 to 95 s each on 32 vCPUs.", "The learned potential PET-OMat, finite-difference Hessian to precondition DFT's relaxation, 3 runs (20 atoms): 10 to 11 s each on 4 vCPUs (AMD EPYC), summing to 31 s.", "VASP, vdW-DF2 relaxation, 3 runs (20 atoms): from 5.8 min (24 k-points, 3 steps) to 12 min (4 k-points, 10 steps) on 32 vCPUs, summing to 26 min.", "VASP, vdW-DF2 single point with band energies (20 atoms, 18 k-points, bands at 51 k-points): 6.2 min on 32 vCPUs (AMD EPYC).", "Together these used 19 vCPU-hours."]}}